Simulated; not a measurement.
{"formula": "Sr2Mn3Bi2O2", "space_group": "I4/mmm", "property": "surface energy and work function", "of": {"face": "(1 1 2)", "terminations": ["half a plane of Mn, with Sr at 0.45 Å beneath it as cut", "half a plane of Mn, with Sr at 0.45 Å beneath it as cut"], "pattern": "1 of 2 that end so"}, "method": {"name": "r²SCAN on a slab", "program": "dft", "known_error": "In our r²SCAN tests on four faces of Fe and Ni, work functions were 0.25 to 1.0 eV too low, and Fe's mean surface energy matched measurement; other magnets' are untested."}, "notes": ["The slab was started in the crystal's magnetic order, and no other was tried at the face.", "The surface stress is rough: in our test on one face of a metal, it went from 0.8 to 1.9 N/m with the mesh and the thickness.", "The moments are sizes, for each element's outermost atoms, however deep those lie. Each is within a sphere whose radius is about 0.4 of its atom's shortest bond, so a change in that bond at the face changes the value by that alone.", "The cut leaves half of one plane on each side, and a face that ends in a whole plane can have very different values.", "The slab's two sides end in the same planes, but their atoms may lie differently, so its energy and stress are their means, and any pair of numbers has one for each.", "The slab is bare and stoichiometric. A learned potential (PET-OMat) chose its cut and starting positions, from which r²SCAN relaxed it, with its middle held. A reconstruction may have been missed, and no other thickness was tried.", "The values leave out spin–orbit coupling.", "The remaining notes are on the crystal's structure and ground state.", "r²SCAN can give a metal moments that are too large, or that the real one lacks, and can choose the wrong order.", "r²SCAN's large moments on Mn made several metals' volumes over 5% too large in our tests."], "caution": "Some of these results are doubtful; see the notes after them.", "structure": {"cell": {"a": 4.264, "c": 20.61}, "sites": [["Sr", "4e", 0, 0, 0.4226], ["Mn", "2a", 0, 0, 0], ["Mn", "4d", 0, 0.5, 0.25], ["Bi", "4e", 0, 0, 0.1623], ["O", "4c", 0, 0.5, 0]], "relaxed_in": "r²SCAN", "starting_structure": "a calculated one from the Materials Project", "slab": {"atoms": 72, "thickness_A": 11.6, "surface_cell": {"a": 6.03, "b": 21.47, "gamma": 90.1}}}, "values": {"mean_surface_energy_J_per_m2": 0.86, "work_function_eV": [3.33, 3.52], "mean_tensile_surface_stress_averaged_over_directions_N_per_m": 1.1, "outer_atoms_move_out_from_slab_middle_A": [{"Mn": {"least": -0.55, "greatest": 0.1}}, {"Mn": {"least": -0.46, "greatest": -0.15}}], "moment_within_spheres_of_topmost_atoms_μB": [{"Mn": {"least": 3.68, "greatest": 4.45}}, {"Mn": {"least": 3.67, "greatest": 4.02}}], "their_moment_within_spheres_in_the_crystal_μB": [{"Mn": 4.09}, {"Mn": 4.09}]}, "ground_state": {"method": "r²SCAN", "program": "dft", "energy_above_hull_meV_per_atom": 4, "magnetic_order": "antiferromagnetic"}, "notes_on_the_results": {"notes": ["Relaxing moves Bi atoms by up to 2.2 Å, so the values are of a face that has rearranged, and may no longer end as it was cut.", "The cut breaks 7.7 Mn–Bi (2.79 to 3.35 Å), 6.2 Sr–Bi (3.49 Å), 6.2 Sr–O (2.66 to 2.67 Å), 3.1 Mn–Mn (3.02 Å) and 3.1 Mn–O (2.13 to 2.14 Å) bonds per nm², for the two new faces together.", "Another cut of this face gives 0.92 J/m², as the mean of its two sides.", "Another cut of this face gives 0.83 J/m².", "The remaining notes are on the crystal's structure and ground state.", "In its magnetic order, a distortion strains the crystal by up to 0.3%, which is averaged out in the structure that is given.", "The ground state's bands, in r²SCAN, touch or overlap only slightly, and that functional can close a real gap."]}, "run_times": {"this_property": ["The learned potential PET-OMat, first guess at the structure, which DFT may not use (18 atoms): 11 s on 4 vCPUs (Intel Xeon).", "The learned potential PET-OMat, screening and relaxations of candidate slabs, 5 runs: from 57 s (at most 96 atoms, 1 face) to 2.6 min (at most 96 atoms, 12 faces) on 16 vCPUs (AMD EPYC), summing to 8.3 min.", "r²SCAN relaxation in a fixed cell, 5 runs (spin-polarised, cell with vacuum): from 2.6 min (18 atoms, 81 k-points, 6 steps) to 17 min (72 atoms, 12 k-points, 10 steps) on 16 vCPUs, summing to 63 min.", "r²SCAN single point, 8 runs (spin-polarised): from 35 s (18 atoms, 594 k-points) to 19 min (72 atoms, 27 k-points, cell with vacuum) on 16 vCPUs, summing to 44 min.", "Together these used 31 vCPU-hours.", "These runs were for 5 cuts of its faces together."]}}